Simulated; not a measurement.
{"property": "binding energies and charge levels of a defect pair", "host": "crystalline InGaZnO₄, with Ga and Zn ordered in rows", "formula": "InGaZnO4", "space_group": "P2/m", "defect": "Mg on a site of Zn next to an interstitial F", "symbol": "Mg_Zn–F_i", "method": "The defects' values and the gaps are calculated by DFT, and not measured. The main ones are the hybrid HSE06's, with PBE0's and r²SCAN's beside them where those were obtained. The program is the DFT code, a plane-wave PAW code, at 420 eV, with one mean-value k-point in each supercell. In every functional the cell is held at r²SCAN's lattice, and the host's sites and the distances between them are r²SCAN's. At each charge r²SCAN relaxed many starts in the small cell (sites, bonds made or broken, spins and random moves), and the best of those in the main cell. HSE06 then relaxed the best few at the charges that might be stable, with further starts where a carrier might settle on one atom. PBE0, whose gap is wider, relaxed HSE06's lowest states again. Charged cells have Kumagai and Oba's correction (Phys. Rev. B 89, 195205), by our own code, with the static permittivity. Band edges are the perfect crystal's in the same functional, a hybrid's from a coarse mesh plus r²SCAN's change to a fine one, and they aren't shifted to the measured gap. As a check of the size, r²SCAN's lowest structures were relaxed again in the large cell. There is no spin–orbit coupling, dispersion term or vibrational energy. Each run's spin is collinear and fixed. Open shells with no net spin were tried only on dangling bonds in a covalent crystal, or where some moments had turned over by themselves. Holes on separate anions were mostly tried only with parallel spins, so their net spin is undecided.", "known_error": "Against 60 measured levels of pairs, most of them in Si and none a deep one in an oxide, this method's HSE06 missed by 0.09 eV on average and by at most 0.42, so close levels or spins may be in the wrong order, and 14 of the 60 came out metastable or at or beyond a band's edge. Against 18 measured binding energies HSE06 missed by 0.21 eV on average and by at most 0.74, nearly always binding too strongly. Other functionals' values weren't checked against measurements. Levels in wide-gap oxides and nitrides are probably less sure, since they move with the share of exact exchange. The large cell moved about 95% of r²SCAN's levels and bindings by 0.09 eV or less, though it tends to move a layered host's further. Searching 61 defects again, with three times the random moves, found a lower state in HSE06 for 5 of them, by 0.2 to 0.5 eV, and at 7 of 183 stable charges.", "definitions": "The two parts are nearest neighbours of their kinds of site, and an interstitial lies beside its partner or on an atom beside it. A binding energy is the separate parts' energy less the pair's, so it's positive where they attract. At a fixed charge the parts share it in the cheapest way that their counted states allow, which may leave a hole (h⁺) or an electron (e⁻) to the crystal. At a given Fermi level each has its own stable charge, and electrons come and go at that level. A neutral defect is the lowest of its neutral state and its charged ones with their carriers given to the crystal, at the band's edge or self-trapped. Each charge has the lowest sites, shape and spin that were found for it, so a level may join states on unlike sites. Levels are thermodynamic. Stable charges, structures and unlabelled values are HSE06's. A level at or just beyond an edge is of a localised state, and may lie inside the real gap, above all where HSE06's is too narrow. Another functional's values are for the same charges, from its own valence band, and may lie outside its own gap. They're left out where no such state was obtained in it, or its lowest isn't counted. A state isn't counted if a carrier has over 30% of its weight spread on the far half of the atoms, so shallow, hydrogen-like levels are missing, and such a donor or acceptor shows as charged across the gap. Nor is one in which the host breaks down at an extreme charge, by joining its anions with more holes than the parts bring or by further atoms leaving their sites, though most that have a milder charge's shape do count, as do most pairs with v_O at +2. Such states weren't searched in full. A state's energy is its cell's less the perfect cell's, with its electrons exchanged at the valence band's top and no reservoir for its atoms. Its nearest atoms are in Å from its middle. An atom's moment is the spin in its share of the cell, which can be a neighbour's dangling bond's. A small v is a vacancy.", "notes_with_values_in_HSE06_unless_they_name_another_method": ["Some of these results are doubtful; see the notes after them."], "band_gap_eV": {"HSE06": 2.98, "PBE0": 3.68, "r2SCAN": 1.78}, "binding_energies": {"at_fixed_charge": [{"reaction": "Mg_Zn(0) + F_i(+2) → Mg_Zn–F_i(+2)", "binding_eV": {"HSE06": 0.28, "PBE0": 0.29}}, {"reaction": "Mg_Zn(0) + F_i(+1) → Mg_Zn–F_i(+1)", "doubt": "Undecided, since in HSE06 it would move by +1.4 eV with the rearranged states that aren't counted.", "binding_eV": {"HSE06": 0.29, "PBE0": 0.3, "r2SCAN": 0.27}}, {"reaction": "Mg_Zn(0) + F_i(0) → Mg_Zn–F_i(0)", "binding_eV": {"HSE06": 0.31, "PBE0": 0.31, "r2SCAN": 0.28, "r2SCAN_in_the_large_cell": 0.28}}, {"reaction": "Mg_Zn(0) + F_i(-1) → Mg_Zn–F_i(-1)", "binding_eV": {"HSE06": 0.32, "PBE0": 0.32, "r2SCAN": 0.31, "r2SCAN_in_the_large_cell": 0.31}}], "by_fermi_level_in_HSE06": [{"fermi_level": "the valence band's top", "reaction": "Mg_Zn(0) + F_i(+2) → Mg_Zn–F_i(+2)", "doubt": "Undecided, since in HSE06 it would move by +1.4 eV with the rearranged states that aren't counted.", "binding_eV": {"HSE06": 0.28}}, {"fermi_level": "mid-gap", "reaction": "Mg_Zn(0) + F_i(-1) → Mg_Zn–F_i(-1)", "binding_eV": {"HSE06": 0.32}}, {"fermi_level": "the conduction band's bottom", "reaction": "Mg_Zn(0) + F_i(-1) → Mg_Zn–F_i(-1)", "binding_eV": {"HSE06": 0.32}}], "between_neutral_defects_in_HSE06": {"binding_eV": {"HSE06": 0.31}, "with_their_carriers_in_the_crystal": []}}, "stable_charges_in_HSE06": [2, 1, 0, -1], "charge_transition_levels": [{"transition": "(+2/+1)", "above_valence_band_eV": {"HSE06": 0.03, "PBE0": 0.41}, "below_conduction_band_in_HSE06_eV": 2.96}, {"transition": "(+1/0)", "above_valence_band_eV": {"HSE06": 0.41, "PBE0": 0.79, "r2SCAN": -0.16}, "below_conduction_band_in_HSE06_eV": 2.58}, {"transition": "(0/-1)", "above_valence_band_eV": {"HSE06": 0.89, "PBE0": 1.28, "r2SCAN": 0.18, "r2SCAN_in_the_large_cell": 0.17}, "below_conduction_band_in_HSE06_eV": 2.09}], "parts_alone": {"Mg_Zn": {"stable_charges_in_HSE06": [0], "charge_transition_levels": []}, "F_i": {"stable_charges_in_HSE06": [2, 1, 0, -1], "charge_transition_levels": [{"transition": "(+2/+1)", "above_valence_band_eV": {"HSE06": 0.04, "PBE0": 0.41, "r2SCAN": -0.39}, "below_conduction_band_in_HSE06_eV": 2.95}, {"transition": "(+1/0)", "above_valence_band_eV": {"HSE06": 0.42, "PBE0": 0.8, "r2SCAN": -0.15}, "below_conduction_band_in_HSE06_eV": 2.56}, {"transition": "(0/-1)", "above_valence_band_eV": {"HSE06": 0.9, "PBE0": 1.29, "r2SCAN": 0.2, "r2SCAN_in_the_large_cell": 0.2}, "below_conduction_band_in_HSE06_eV": 2.08}]}}, "states": [{"method": "HSE06", "charge": 2, "stable_for_fermi_levels_eV": [0.0, 0.03], "net_spin_μB": 3, "structure": "One Mg lies on a 5-fold site of Zn, with 1 F at 1.91 Å and 5 O at 1.97 to 2.22 Å. One F lies between the sites, with 1 Mg at 1.91 Å, 1 Ga at 1.92 Å, 1 Zn at 1.99 Å and 3 O at 2.32 to 2.40 Å. Those two atoms are 1.91 Å apart. Its largest moments, in μB, are 0.74 on O, 0.66 on O, 0.55 on O, 0.41 on O, 0.27 on O and 0.17 on O.", "energy_eV": {"HSE06": 587.025}, "of_which_Kumagai_Oba_correction_eV": 0.563, "nearest_atoms": ["Mg 0.82 -0.49 0.01", "F -0.82 0.49 -0.01", "Ga -2.41 -0.60 0.03", "O 2.56 -1.38 0.28", "Zn -0.73 2.47 -0.04", "O 0.81 -0.49 -2.01", "O 0.91 -0.41 2.16", "O -0.87 -1.84 0.38", "O 1.22 1.65 0.46", "O -2.83 1.59 0.33", "O -2.46 -0.49 -1.90", "O -0.84 2.39 -2.03", "O -2.50 -0.47 2.06", "O -0.74 2.44 2.17", "O 2.44 2.36 2.27", "O -0.88 -3.38 2.37", "O -4.15 2.37 2.16"], "next_state_found": {"method": "HSE06", "higher_by_eV": {"HSE06": 0.01}, "net_spin_μB": 1, "structure": "One F lies between the sites, with 1 Ga at 1.92 Å, 1 Mg at 1.92 Å, 1 Zn at 2.00 Å and 3 O at 2.32 to 2.41 Å. One Mg lies on a 5-fold site of Zn, with 1 F at 1.92 Å and 5 O at 1.96 to 2.22 Å. Those two atoms are 1.92 Å apart. Its largest moments, in μB, are 0.58 on O, -0.55 on O, 0.50 on O, 0.43 on O, -0.40 on O and 0.36 on O. With opposed moments it may be a broken-symmetry stand-in, in which case the true spin state and the gaps to other spins may differ."}}, {"method": "HSE06", "charge": 1, "stable_for_fermi_levels_eV": [0.03, 0.41], "net_spin_μB": 2, "structure": "One Mg lies on a 5-fold site of Zn, with 1 F at 1.93 Å and 5 O at 1.99 to 2.23 Å. One F lies between the sites, with 1 Mg at 1.93 Å, 1 Zn at 1.93 Å, 1 Ga at 1.95 Å and 3 O at 2.31 to 2.38 Å. Those two atoms are 1.93 Å apart. Its largest moments, in μB, are 0.65 on O, 0.55 on O, 0.41 on O and 0.29 on O.", "energy_eV": {"HSE06": 587.051}, "of_which_Kumagai_Oba_correction_eV": 0.151, "nearest_atoms": ["Mg -0.06 0.96 0.02", "F 0.06 -0.96 -0.02", "Zn 1.79 -1.83 -0.03", "Ga -1.73 -1.74 0.03", "O 0.05 2.93 0.29", "O -0.02 1.00 -2.01", "O -1.95 0.16 0.22", "O 0.03 1.03 2.19", "O 2.01 0.30 0.50", "O -0.11 -3.23 0.38", "O 1.63 -1.88 -2.01", "O -1.67 -1.89 -1.90", "O -1.70 -1.84 2.08", "O 1.71 -1.81 2.20", "O 3.22 0.98 2.32", "O -0.08 -4.73 2.18"], "next_state_found": {"method": "HSE06", "higher_by_eV": {"HSE06": 0.03}, "net_spin_μB": 0, "structure": "One F lies between the sites, with 1 Mg at 1.87 Å, 1 Ga at 1.94 Å, 1 Zn at 2.03 Å and 3 O at 2.30 to 2.39 Å. One Mg lies on a 5-fold site of Zn, with 1 F at 1.87 Å and 5 O at 1.94 to 2.21 Å. Those two atoms are 1.87 Å apart. Its largest moments, in μB, are 0.62 on O, -0.51 on O, -0.45 on O and 0.31 on O. With opposed moments it may be a broken-symmetry stand-in, in which case the true spin state and the gaps to other spins may differ."}}, {"method": "HSE06", "charge": 0, "stable_for_fermi_levels_eV": [0.41, 0.89], "net_spin_μB": 1, "structure": "One Mg lies on a 5-fold site of Zn, with 1 F at 1.88 Å and 5 O at 1.96 to 2.18 Å. One F lies between the sites, with 1 Ga at 1.85 Å, 1 Mg at 1.88 Å, 1 Zn at 2.18 Å and 3 O at 2.26 to 2.40 Å. Those two atoms are 1.88 Å apart. Of the host's other atoms, these have drawn apart: Ga–O from 1.89 to 2.75 Å. Its largest moments, in μB, are 0.63 on O and 0.32 on O.", "energy_eV": {"HSE06": 587.458}, "of_which_Kumagai_Oba_correction_eV": 0, "nearest_atoms": ["Mg 0.88 -0.31 0.08", "F -0.88 0.31 -0.08", "Ga -2.68 -0.13 0.03", "O 2.58 -1.26 0.35", "O 1.03 1.70 0.38", "O 0.82 -0.39 -1.96", "O 0.94 -0.25 2.25", "Zn -0.81 2.48 -0.01", "O -0.59 -1.84 0.58", "O -2.74 1.73 0.27", "O -2.55 -0.36 -1.89", "O -2.52 -0.33 2.08", "O -0.86 2.51 -2.01", "O -0.86 -3.25 2.34"], "next_state_found": {"method": "HSE06", "higher_by_eV": {"HSE06": 0.04}, "net_spin_μB": 1, "structure": "One Mg lies on a 5-fold site of Zn, with 1 F at 2.01 Å and 5 O at 2.01 to 2.19 Å. One F lies between the sites, with 1 Ga at 1.87 Å, 1 Zn at 1.98 Å, 1 Mg at 2.01 Å and 3 O at 2.29 to 2.37 Å. Those two atoms are 2.01 Å apart. Of the host's other atoms, these have drawn apart: Ga–O from 1.89 to 2.60 Å. Its largest moments, in μB, are 0.64 on O and 0.30 on O."}}, {"method": "HSE06", "charge": -1, "stable_for_fermi_levels_eV": [0.89, 2.98], "net_spin_μB": 0, "structure": "One Mg lies on a 5-fold site of Zn, with 1 F at 1.91 Å and 5 O at 2.02 to 2.22 Å. One F lies between the sites, with 1 Mg at 1.91 Å, 1 Ga at 1.94 Å, 1 Zn at 2.00 Å and 6 O at 2.32 to 2.49 Å. Those two atoms are 1.91 Å apart.", "energy_eV": {"HSE06": 588.352}, "of_which_Kumagai_Oba_correction_eV": 0.118, "nearest_atoms": ["Mg 0.79 -0.45 0.29", "F -0.79 0.45 -0.29", "Ga -2.40 -0.46 0.29", "Zn -0.81 2.38 0.25", "O 2.55 -1.38 0.60", "O 0.90 -0.55 -1.75", "O 1.06 1.55 0.70", "O -0.88 -1.68 0.61", "O 0.92 -0.43 2.50", "O -2.69 1.47 0.61", "O -2.55 -0.54 -1.67", "O -0.84 2.45 -1.78"], "next_state_found": {"method": "HSE06", "higher_by_eV": {"HSE06": 0.14}, "net_spin_μB": 0, "structure": "One Mg lies on a 5-fold site of Zn, with 1 F at 1.94 Å and 5 O at 2.02 to 2.20 Å. One F lies between the sites, with 1 Mg at 1.94 Å, 1 Ga at 1.97 Å, 1 Zn at 2.04 Å and 5 O at 2.24 to 2.52 Å. Those two atoms are 1.94 Å apart."}}], "search": {"charges_tried": [-3, -2, -1, 0, 1, 2], "r2SCAN_relaxations_in_the_small_cell": 348, "r2SCAN_relaxations_in_the_main_cell": 27, "HSE06_relaxations": 29}, "host_crystal": {"lattice": "relaxed in r²SCAN", "primitive_cell_Å": ["6.6339 0.0247 0.0277", "-1.6478 2.8541 0.0000", "1.6985 0.9806 8.6079"], "atoms_Å": ["Ga 1.6543 2.8578 0.0470", "In 1.6927 2.8800 5.5759", "Ga 0.0327 1.9216 2.4968", "O 1.6350 2.8467 2.2002", "O 0.0520 1.9327 0.3436", "O 6.6606 1.9428 4.4664", "O 5.0066 0.9878 6.7130", "Zn 1.6929 0.9774 8.5639", "In 5.0097 2.8923 5.5897", "Zn 3.3403 1.9285 2.5878", "O 5.0529 2.9173 2.3209", "O 3.2680 1.8868 0.2505", "O 3.3670 1.9440 4.5695", "O 1.6662 0.9620 6.5822"], "static_permittivity_in_r2SCAN_xx_yy_zz": [9.2, 9.1, 17.2], "supercells": {"small": {"atoms": 84, "nearest_image_Å": 9.9}, "main": {"atoms": 168, "nearest_image_Å": 13.2, "matrix": [[-2, -3, 1], [0, 3, -1], [-1, -3, -1]], "k_point": [0.147, 0.187, -0.292]}, "large": {"atoms": 336, "nearest_image_Å": 17.3}}}, "notes_on_the_results": {"notes_with_values_in_HSE06_unless_they_name_another_method": ["Mg_Zn–F_i(+2) has another spin within 0.1 eV, so its spin is undecided.", "Mg_Zn–F_i(+1) is metastable: in r²SCAN the same atoms are 0.97 eV lower as another defect, which isn't counted and wasn't itself searched. There: One Mg lies on a 5-fold site of Zn, with 1 F at 1.93 Å and 4 O at 1.96 to 2.18 Å. One F lies 0.50 Å from a 4-fold site of O, with 1 Ga at 1.90 Å, 1 Mg at 1.93 Å and 1 O at 2.33 Å. One O lies 0.91 Å from a 4-fold site of O, with 1 O at 1.45 Å, 1 Ga at 1.86 Å and 1 Zn at 1.99 Å. Of the host's other atoms, these have drawn apart: O–Ga from 1.89 to 2.66 Å.", "Mg_Zn–F_i(+1) has another spin within 0.1 eV, so its spin is undecided.", "In r²SCAN, at some Fermi levels, the atoms of Mg_Zn–F_i are lower as another defect of charge +1, which isn't counted. There: One Mg lies on a 5-fold site of Zn, with 1 F at 1.93 Å and 4 O at 1.96 to 2.18 Å. One F lies 0.50 Å from a 4-fold site of O, with 1 Ga at 1.90 Å, 1 Mg at 1.93 Å and 1 O at 2.33 Å. One O lies 0.91 Å from a 4-fold site of O, with 1 O at 1.45 Å, 1 Ga at 1.86 Å and 1 Zn at 1.99 Å. Of the host's other atoms, these have drawn apart: O–Ga from 1.89 to 2.66 Å.", "Mg_Zn–F_i(+1) has a state in which atoms of the host have joined or left their sites to take the further holes, which isn't counted. It would lie under the less positive charges for a Fermi level below 1.37 eV. The state that is given lies 1.45 eV above it.", "F_i(+1) is metastable: in r²SCAN the same atoms are 1.12 eV lower as another defect, which isn't counted and wasn't itself searched. There: One F lies 0.48 Å from a 4-fold site of O, with 1 Ga at 1.89 Å, 2 Zn at 2.05 to 2.41 Å and 1 O at 2.33 Å. One O lies 0.90 Å from a 4-fold site of O, with 1 O at 1.45 Å, 1 Ga at 1.86 Å and 1 Zn at 1.99 Å. Those two atoms are 2.33 Å apart. Of the host's other atoms, these have drawn apart: Ga–O from 1.89 to 2.67 Å.", "In r²SCAN, at some Fermi levels, the atoms of F_i are lower as another defect of charge +1, which isn't counted. There: One F lies 0.48 Å from a 4-fold site of O, with 1 Ga at 1.89 Å, 2 Zn at 2.05 to 2.41 Å and 1 O at 2.33 Å. One O lies 0.90 Å from a 4-fold site of O, with 1 O at 1.45 Å, 1 Ga at 1.86 Å and 1 Zn at 1.99 Å. Those two atoms are 2.33 Å apart. Of the host's other atoms, these have drawn apart: Ga–O from 1.89 to 2.67 Å."]}, "run_times": ["search of many r²SCAN relaxations, four at a time, in the small cell, 9 runs (84 to 85 atoms): 768 to 3,170 s each on 16 vCPUs (AMD EPYC).", "r²SCAN relaxation, in the main cell, 28 runs: 82 to 489 s each on 8 vCPUs (AMD EPYC).", "HSE06 band edges, in the primitive cell (14 atoms): 20 s on 32 vCPUs (AMD EPYC).", "r²SCAN band edges, in the primitive cell, 2 runs (14 atoms): 8 to 75 s each on 32 vCPUs (AMD EPYC).", "HSE06 relaxation, in the main cell, 30 runs: 7 to 29 s each on one H100.", "r²SCAN relaxation, in the large cell: 64 s on 32 vCPUs (AMD EPYC).", "r²SCAN relaxation, in the large cell, 4 runs: 7 to 15 s each on one H100.", "PBE0 relaxation, in the main cell, 5 runs: 7 to 16 s each on one H100.", "PBE0 band edges, in the primitive cell (14 atoms): 19 s on 32 vCPUs (AMD EPYC)."]}